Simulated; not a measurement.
{"material": "amorphous Sb₂₉As₁₈Te₅₃", "family": "selector and phase-change alloys", "design": {"base": "Te", "second": "Sb", "second_percent": 29, "third": "As", "third_percent": 18, "fourth": null, "fourth_percent": 0}, "nominal_atomic_percent": {"As": 18.0, "Sb": 29.0, "Te": 53.0}, "method": "One cell of this glass, which learned potentials quenched from the melt and DFT then relaxed. One cell's values scatter about the glass's. The melts were cooled under a load, which was chosen to bring six trial glasses near their measured densities. So fast a quench leaves more disorder than a real glass has, and the composition may really crystallise or unmix. VASP then calculated the cells in r²SCAN+rVV10 at one k-point, without spin. A cell counts as relaxed if no force is over 0.15 eV/Å. A learned potential proposes how the ions follow a strain or a field, and directions in which it slides are pinned. That can leave one cell's modulus a fifth too high. The moduli are Voigt's averages, an upper bound. Neighbours are counted within 0.4 Å of the sum of their covalent radii but not across four-membered rings, and their means are over the atoms. The mean bond length averages each kind of bond's median. The formation energy is from the elements' crystals and molecules, whose runs had their own cutoff and k-meshes, with no correction. The electrons' responses are plain r²SCAN's. The spectrum is of independent electrons on a finer mesh, with the empty bands raised by HSE06's shift. Tauc's line is fitted where α is 100,000 to 400,000 per cm. The index is at 1550 nm, from that spectrum alone. The index leaves out the defects' absorption, below the Tauc gap or under 0.25 eV in r²SCAN. A nearly gapless cell's index can be a fifth from the others'.", "check_against_measurements": {"summary": "Against measurements on chalcogenide films and glasses, this method's mean error, and its root-mean-square error in a change, were: density 3% low and 4% (32 cases, and 1 with no value); Young's modulus 14% low and 20% (32 cases); index 7% high and 11% (18 cases); dielectric constant κ 4% high and 24% (8 cases, and 2 with no value); Tauc gap 22% low and 29% (27 cases). Over amorphous materials of all sorts, they were 1% high and 2% for 50 bond lengths, and 1% high and 13% for 53 coordination numbers. Between like materials the Tauc gap did no better than predicting no change. There were too few cases to judge dielectric constant κ. No formation energy or thermal conductivity was compared.", "properties": {"density": {"bar": "met", "least_change_taken_as_resolved": "10%"}, "Young's modulus": {"bar": "missed, with an error in a change of 20%, against a bar of 13% and 44% for predicting no change", "least_change_taken_as_resolved": "22%"}, "refractive index": {"bar": "missed, with an error in a change of 11%, against a bar of 3.5% and 22% for predicting no change", "least_change_taken_as_resolved": "13%"}, "mean bond length": {"bar": "missed, with an error in a change of 2.7% among films, against a bar of 2% and 22% for predicting no change", "least_change_taken_as_resolved": "4%"}, "mean coordination number": {"bar": "missed, with an error in a change of 13% (15% among films), against a bar of 10% and 69% for predicting no change", "least_change_taken_as_resolved": "17%"}}, "failed": {"Tauc gap, between like materials": "an error in a change of 29%, against a bar of 9% and 24% for predicting no change"}}, "atoms_in_the_cell": {"As": 18, "Sb": 28, "Te": 52}, "density_g_per_cm3": 5.804, "youngs_modulus_gpa": 24.154, "mean_coordination": 2.531, "mean_bond_length_angstrom": 2.786, "formation_energy_ev_per_atom": 0.035, "bulk_modulus_gpa": 18.175, "shear_modulus_gpa": 9.446, "failures": [], "structure_from_the_learned_potential": {"cubic_cell_side_angstrom": 14.695, "positions_angstrom": {"As": [[1.553, 4.428, 4.306], [5.436, 12.394, 5.606], [12.112, 8.871, 0.566], [8.541, 0.343, 3.434], [8.682, 7.902, 8.896], [12.759, 0.078, 7.176], [0.761, 5.812, 6.186], [11.777, 7.002, 7.137], [0.118, 2.236, 1.289], [6.301, 1.221, 4.005], [1.002, 9.868, 0.265], [10.391, 11.504, 7.42], [3.81, 13.726, 6.9], [11.007, 5.11, 10.285], [10.434, 0.149, 6.375], [4.503, 1.772, 14.253], [2.205, 1.058, 13.568], [9.914, 5.852, 8.174]], "Sb": [[5.832, 8.442, 11.52], [5.79, 1.489, 10.448], [7.629, 3.716, 7.02], [13.718, 13.308, 5.137], [3.831, 5.657, 8.135], [12.612, 12.542, 8.643], [6.836, 11.181, 7.922], [4.798, 5.425, 2.054], [0.066, 14.234, 1.703], [10.433, 7.725, 4.908], [4.367, 9.672, 1.25], [1.134, 5.816, 0.508], [0.287, 4.748, 9.779], [11.514, 10.531, 13.195], [8.337, 10.144, 14.147], [3.897, 10.196, 5.195], [13.155, 1.429, 11.442], [12.898, 4.807, 6.053], [8.964, 14.44, 8.613], [14.304, 2.604, 3.936], [10.74, 12.137, 2.444], [10.24, 4.088, 2.636], [0.826, 11.834, 13.046], [7.977, 4.744, 13.605], [2.785, 10.809, 9.464], [3.415, 2.836, 5.419], [5.26, 12.404, 12.69], [11.979, 4.39, 13.505]], "Te": [[5.187, 5.012, 5.226], [8.001, 8.52, 6.418], [9.762, 9.344, 1.885], [0.609, 8.134, 4.893], [10.616, 9.686, 9.315], [2.611, 6.224, 10.714], [0.367, 0.185, 9.728], [10.964, 13.754, 10.581], [7.313, 14.568, 12.178], [8.567, 5.7, 4.232], [12.293, 2.165, 0.506], [8.483, 2.409, 9.537], [5.062, 13.094, 9.152], [2.755, 13.668, 0.413], [2.388, 7.311, 2.538], [2.907, 2.996, 8.211], [6.596, 7.898, 14.359], [5.955, 8.958, 3.48], [12.214, 3.012, 9.145], [3.518, 9.819, 12.375], [3.693, 6.064, 14.061], [2.611, 11.34, 2.977], [10.193, 2.691, 5.772], [13.062, 6.772, 10.413], [12.08, 0.011, 3.267], [0.021, 7.875, 13.535], [7.313, 10.914, 11.297], [7.14, 3.623, 1.332], [4.87, 9.16, 8.42], [9.841, 13.35, 14.637], [9.831, 2.611, 12.944], [10.193, 5.993, 0.469], [6.211, 11.888, 0.667], [0.425, 3.487, 12.278], [3.415, 2.936, 1.759], [13.76, 10.377, 1.988], [11.676, 10.808, 5.262], [14.093, 9.572, 7.129], [5.058, 3.559, 12.326], [2.82, 0.019, 11.241], [10.141, 8.205, 12.362], [4.653, 13.952, 3.441], [6.311, 5.306, 9.371], [7.959, 0.505, 0.861], [13.662, 10.349, 11.405], [12.605, 5.654, 3.309], [1.758, 11.986, 6.896], [8.291, 12.466, 3.793], [6.504, 1.054, 6.609], [1.272, 0.416, 4.6], [13.484, 13.589, 13.84], [1.087, 8.482, 9.099]]}}, "structure_relaxed_by_dft": {"cubic_cell_side_angstrom": 14.827, "positions_angstrom": {"As": [[1.468, 4.415, 4.358], [5.349, 12.473, 5.697], [12.362, 8.819, 0.487], [8.721, 0.044, 3.766], [8.779, 7.937, 8.861], [12.866, 0.052, 7.371], [0.656, 5.846, 6.23], [11.837, 7.106, 7.127], [0.021, 2.138, 1.285], [6.485, 1.095, 4.064], [1.056, 9.857, 0.307], [10.457, 11.66, 7.641], [3.751, 13.835, 6.992], [11.04, 5.127, 10.279], [10.508, 0.085, 6.585], [4.56, 2.015, 14.515], [2.276, 1.244, 13.77], [9.965, 5.865, 8.107]], "Sb": [[6.379, 8.412, 11.132], [5.473, 1.765, 10.576], [7.827, 3.621, 6.991], [13.895, 13.442, 5.312], [3.916, 5.889, 8.135], [12.679, 12.695, 8.927], [7.153, 11.74, 8.463], [4.804, 5.528, 2.072], [0.105, 14.26, 1.63], [10.463, 7.727, 4.896], [4.46, 9.852, 1.239], [1.02, 5.746, 0.605], [0.165, 4.884, 9.661], [11.741, 10.456, 13.238], [8.502, 9.877, 14.135], [3.709, 10.332, 5.192], [13.519, 1.591, 11.45], [12.959, 4.909, 6.031], [9.062, 14.741, 8.888], [14.353, 2.56, 3.939], [10.897, 12.158, 2.524], [10.344, 4.017, 2.605], [0.959, 11.763, 13.116], [7.987, 4.66, 13.67], [3.041, 10.842, 9.695], [3.369, 2.902, 5.545], [5.428, 12.402, 12.701], [11.92, 4.045, 13.475]], "Te": [[5.132, 5.109, 5.467], [8.169, 8.693, 6.433], [9.891, 9.27, 1.734], [0.523, 8.113, 4.806], [10.668, 9.767, 9.451], [2.178, 6.729, 10.62], [0.543, 0.232, 9.734], [11.074, 14.122, 10.824], [6.539, 0.306, 12.836], [8.631, 5.665, 4.157], [12.35, 1.942, 0.481], [8.426, 2.58, 9.695], [5.094, 13.511, 9.286], [2.796, 13.968, 0.455], [2.165, 7.399, 2.619], [2.945, 3.231, 8.383], [6.671, 7.71, 14.083], [5.842, 9.004, 3.535], [12.295, 3.022, 9.183], [3.936, 9.489, 12.166], [3.582, 6.437, 14.42], [2.619, 11.487, 2.825], [10.236, 2.597, 5.81], [13.053, 6.816, 10.428], [12.131, 14.695, 3.421], [0.016, 7.865, 13.721], [7.778, 11.406, 11.31], [7.065, 3.655, 1.275], [5.21, 9.582, 8.313], [10.014, 13.312, 0.086], [9.699, 2.346, 12.997], [10.375, 5.823, 0.353], [6.392, 11.884, 0.541], [0.666, 3.662, 12.175], [3.239, 3.168, 1.897], [13.893, 10.451, 1.934], [11.842, 10.773, 5.59], [13.896, 9.82, 7.285], [4.975, 3.848, 12.537], [2.85, 0.118, 11.452], [10.309, 8.135, 12.44], [4.82, 13.942, 3.58], [6.219, 5.691, 9.762], [8.466, 0.546, 1.183], [13.911, 10.34, 11.458], [12.697, 5.607, 3.265], [1.706, 12.064, 7.053], [8.43, 12.256, 3.91], [6.462, 1.109, 6.699], [1.213, 0.403, 4.684], [13.825, 13.666, 13.807], [1.566, 8.621, 8.63]]}}, "run_times": ["melt and quench on a learned NEP in LAMMPS, and an anneal on PET-MAD-S 1.6, 6 runs (98 to 102 atoms): 1,042 to 1,335 s each on 4 vCPUs (AMD EPYC).", "r²SCAN+rVV10 relaxation in VASP, 6 runs (98 to 102 atoms): 845 to 1,546 s each on 16 vCPUs (AMD EPYC).", "r²SCAN response to a field in VASP (98 atoms): 10,565 s on 16 vCPUs (AMD EPYC).", "r²SCAN+rVV10 elastic constants in VASP, 6 runs (98 to 102 atoms): 747 to 1,392 s each on 16 vCPUs (AMD EPYC, Intel Xeon).", "HSE06 levels in VASP, 4 runs (98 to 102 atoms): 225 to 531 s each on 16 vCPUs (AMD EPYC).", "r²SCAN optical spectrum in VASP, 4 runs (98 to 102 atoms): 601 to 1,194 s each on 16 vCPUs (AMD EPYC).", "r²SCAN response to a field in VASP, with no result, 3 runs: 106 to 293 s each on 16 vCPUs (AMD EPYC)."]}